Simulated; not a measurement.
{"material": "amorphous Ge₄₂S₃₃Se₂₅", "family": "selector and phase-change alloys", "design": {"base": "Ge", "second": "Se", "second_percent": 25, "third": "S", "third_percent": 33, "fourth": null, "fourth_percent": 0}, "nominal_atomic_percent": {"Ge": 42.0, "S": 33.0, "Se": 25.0}, "method": "A learned potential (a NEP) cooled 6 melts of about 100 atoms (starting temperature 1200 K) at 0.7 K/ps, under 0.3 GPa, and another, PET-MAD, annealed them. r²SCAN+rVV10 then relaxed each glass's atoms and volume at 0 K. The melts were cooled under a load, which was chosen to bring six trial glasses near their measured densities. So fast a quench leaves more disorder than a real glass has, and the composition may really crystallise or unmix. VASP then calculated the cells in r²SCAN+rVV10 at one k-point, without spin. A cell counts as relaxed if no force is over 0.15 eV/Å. A learned potential proposes how the ions follow a strain or a field, and directions in which it slides are pinned. That can leave one cell's modulus a fifth too high. The moduli are Voigt's averages, an upper bound. Neighbours are counted within 0.4 Å of the sum of their covalent radii but not across four-membered rings, and their means are over the atoms. The mean bond length averages each kind of bond's median. The formation energy is from the elements' crystals and molecules, whose runs had their own cutoff and k-meshes, with no correction. The electrons' responses are plain r²SCAN's. The spectrum is of independent electrons on a finer mesh, with the empty bands raised by HSE06's shift. Tauc's line is fitted where α is 100,000 to 400,000 per cm. The index is at 1550 nm, from that spectrum alone. The index leaves out the defects' absorption, below the Tauc gap or under 0.25 eV in r²SCAN. A nearly gapless cell's index can be a fifth from the others'.", "check_against_measurements": {"summary": "Against measurements on chalcogenide films and glasses, this method's mean error, and its root-mean-square error in a change, were: density 3% low and 4% (32 cases, and 1 with no value); Young's modulus 14% low and 20% (32 cases); index 7% high and 11% (18 cases); dielectric constant κ 4% high and 24% (8 cases, and 2 with no value); Tauc gap 22% low and 29% (27 cases). Over amorphous materials of all sorts, they were 1% high and 2% for 50 bond lengths, and 1% high and 13% for 53 coordination numbers. Between like materials the Tauc gap did no better than predicting no change. There were too few cases to judge dielectric constant κ. No formation energy or thermal conductivity was compared.", "properties": {"density": {"bar": "met", "least_change_taken_as_resolved": "10%"}, "Young's modulus": {"bar": "missed, with an error in a change of 20%, against a bar of 13% and 44% for predicting no change", "least_change_taken_as_resolved": "22%"}, "refractive index": {"bar": "missed, with an error in a change of 11%, against a bar of 3.5% and 22% for predicting no change", "least_change_taken_as_resolved": "13%"}, "mean bond length": {"bar": "missed, with an error in a change of 2.7% among films, against a bar of 2% and 22% for predicting no change", "least_change_taken_as_resolved": "4%"}, "mean coordination number": {"bar": "missed, with an error in a change of 13% (15% among films), against a bar of 10% and 69% for predicting no change", "least_change_taken_as_resolved": "17%"}}, "failed": {"Tauc gap, between like materials": "an error in a change of 29%, against a bar of 9% and 24% for predicting no change"}}, "remarks": ["Tauc's line is fitted to the cells' mean r²SCAN spectrum of independent electrons, raised by that much, where α is 100,000 to 400,000 cm⁻¹."], "density_g_per_cm3": {"mean": 3.895, "standard_error": 0.032, "cells": 6}, "youngs_modulus_gpa": {"mean": 26.445, "standard_error": 1.27, "cells": 6}, "refractive_index": {"mean": 2.727, "standard_error": 0.035, "cells": 4}, "static_dielectric_constant": {"mean": 13.879, "standard_error": 0.556, "cells": 4}, "tauc_gap_ev": {"mean": 1.466, "standard_error": 0.046, "cells": 4}, "mean_coordination": {"mean": 2.787, "standard_error": 0.014, "cells": 6}, "mean_bond_length_angstrom": {"mean": 2.347, "standard_error": 0.002, "cells": 6}, "formation_energy_ev_per_atom": {"mean": -0.205, "standard_error": 0.002, "cells": 6}, "reuss_lower_bound_on_youngs_modulus_gpa": 24.189, "neighbours": {"Ge": {"Ge": {"number": 0.5, "median_distance_angstrom": 2.552}, "S": {"number": 1.742, "median_distance_angstrom": 2.271}, "Se": {"number": 1.325, "median_distance_angstrom": 2.409}}, "S": {"Ge": {"number": 2.217, "median_distance_angstrom": 2.271}}, "Se": {"Ge": {"number": 2.227, "median_distance_angstrom": 2.409}}}, "spectrum": {"note": "Near and below the gap it includes the defect states that so fast a quench leaves.", "photon_energy_ev": [0.5, 1.0, 1.5, 2.0, 2.5, 3.0, 3.5, 4.0, 4.5], "epsilon_2": [0.0, 0.001, 0.605, 1.495, 3.103, 4.808, 6.023, 7.125, 8.48]}, "notes_on_the_results": {"remarks": ["HSE06's highest filled and lowest empty levels at Γ, which may be a defect's, lie 1.11, 1.90, 1.45, 1.63 eV apart in the cells. It puts the six levels on each side of the gap 0.49 eV further apart, on average, than r²SCAN does.", "The cells' own indices are 2.805, 2.646, 2.697, 2.756, and those cells' mean density is 3.896 g/cm³."]}, "run_times": ["melt and quench on a learned NEP in LAMMPS, and an anneal on PET-MAD-S 1.6, 6 runs (100 atoms): 1,003 to 1,053 s each on 4 vCPUs (AMD EPYC).", "r²SCAN+rVV10 relaxation in VASP, 6 runs (100 atoms): 358 to 1,402 s each on 16 vCPUs (AMD EPYC, Intel Xeon).", "r²SCAN response to a field in VASP, 4 runs (100 atoms): 1,634 to 1,824 s each on 16 vCPUs (AMD EPYC, Intel Xeon).", "r²SCAN+rVV10 force constants in VASP, 4 runs (100 atoms): 548 to 785 s each on 16 vCPUs (AMD EPYC, Intel Xeon).", "r²SCAN+rVV10 elastic constants in VASP, 6 runs (100 atoms): 738 to 1,581 s each on 16 vCPUs (AMD EPYC, Intel Xeon).", "HSE06 levels in VASP, 4 runs (100 atoms): 143 to 190 s each on 16 vCPUs (AMD EPYC, Intel Xeon).", "r²SCAN optical spectrum in VASP, 4 runs (100 atoms): 262 to 578 s each on 16 vCPUs (AMD EPYC, Intel Xeon)."]}